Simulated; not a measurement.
{"formula": "Ca4Mn3O10", "space_group": "Pbca", "property": "electric field gradients and quadrupole couplings", "method": {"name": "r²SCAN+U (U = 1.7 eV on Mn)", "program": "dft", "known_error": "In our tests on 74 crystals, none a known magnet or with a U, 83 quadrupole couplings lay typically 10% from the measured ones, but small ones can be far off, and in four salts with nearly degenerate d orbitals Fe's Mössbauer splittings were mostly 1.6 to 3 times too large."}, "notes": ["The gradients are for atoms at rest. Vzz is the tensor's principal value of largest size. A coupling is the size of eQVzz/h, for the isotope's tabulated quadrupole moment Q (Stone, IAEA, INDC(NDS)-0833, 2021). A site's number counts its element's sites in the structure's order.", "The gradients are those of the magnetic state, whose order, uneven filling of the orbitals or slight distortion can give a site a gradient or an asymmetry that the structure's symmetry forbids. Where it makes a site's atoms differ, the largest is given. An NQR line leaves out the hyperfine field of that order, which would split it.", "The remaining notes are on the crystal's structure and ground state.", "In our tests on oxides, the gap in r²SCAN with a U missed measured ones by 0.5 eV on average, and was about as often too wide as too narrow.", "r²SCAN+U can choose the wrong magnetic order, or give one to a crystal that really has none."], "values": {"sites": {"Ca1": {"Vzz_1e21_V_per_m2": -3.15, "asymmetry": 0.71, "isotope": "43Ca", "quadrupole_coupling_size_MHz": 3.11, "highest_NQR_line_MHz": 0.63}, "Ca2": {"Vzz_1e21_V_per_m2": -2.21, "asymmetry": 0.74, "isotope": "43Ca", "quadrupole_coupling_size_MHz": 2.18, "highest_NQR_line_MHz": 0.439}, "Mn1": {"Vzz_1e21_V_per_m2": -0.75, "asymmetry": 0.27, "Vzz_axis": "towards a neighbouring O", "isotope": "55Mn", "quadrupole_coupling_size_MHz": 5.98, "highest_NQR_line_MHz": 1.77}, "Mn2": {"Vzz_1e21_V_per_m2": -1.43, "asymmetry": 0.09, "Vzz_axis": "towards a neighbouring O", "isotope": "55Mn", "quadrupole_coupling_size_MHz": 11.4, "highest_NQR_line_MHz": 3.43}, "O1": {"Vzz_1e21_V_per_m2": 7.42, "asymmetry": 0.1, "isotope": "17O", "quadrupole_coupling_size_MHz": 4.59, "highest_NQR_line_MHz": 1.37}, "O2": {"Vzz_1e21_V_per_m2": 10.6, "asymmetry": 0.04, "isotope": "17O", "quadrupole_coupling_size_MHz": 6.56, "highest_NQR_line_MHz": 1.97}, "O3": {"Vzz_1e21_V_per_m2": 10.9, "asymmetry": 0.04, "isotope": "17O", "quadrupole_coupling_size_MHz": 6.72, "highest_NQR_line_MHz": 2.02}, "O4": {"Vzz_1e21_V_per_m2": 10.5, "asymmetry": 0.07, "isotope": "17O", "quadrupole_coupling_size_MHz": 6.51, "highest_NQR_line_MHz": 1.95}, "O5": {"Vzz_1e21_V_per_m2": 10.9, "asymmetry": 0.1, "isotope": "17O", "quadrupole_coupling_size_MHz": 6.74, "highest_NQR_line_MHz": 2.02}}}, "structure": {"cell": {"a": 5.251, "b": 5.259, "c": 26.726}, "sites": [["Ca", "8c", 0.0063, 0.025, 0.2959], ["Ca", "8c", 0.0049, 0.5354, 0.9307], ["Mn", "4a", 0, 0, 0], ["Mn", "8c", 0.0009, -0.0012, 0.1405], ["O", "8c", 0.044, 0.0073, 0.7893], ["O", "8c", 0.0638, 0.0097, 0.0697], ["O", "8c", 0.21, 0.2105, 0.4904], ["O", "8c", 0.2136, 0.212, 0.3683], ["O", "8c", 0.215, 0.2171, 0.6483]], "relaxed_in": "r²SCAN+U (U = 1.7 eV on Mn)", "starting_structure": "a calculated one from the Materials Project"}, "ground_state": {"method": "r²SCAN+U", "program": "dft", "energy_above_hull_meV_per_atom": 7, "magnetic_order": "antiferromagnetic"}, "notes_on_the_results": {"notes": ["By Löwdin's projections, Mn1's d orbitals hold 4.98 electrons, and dxy + dx²−y² − (dxz + dyz)/2 − dz² is −0.01, with z along the axis of Vzz; Mn2's d orbitals hold 4.99 electrons, and dxy + dx²−y² − (dxz + dyz)/2 − dz² is −0.05, with z along the axis of Vzz. These counts move charge from anions to cations, so they compare only between sites with like neighbours, and to about 0.03 electron. A positive imbalance makes Vzz more positive, but uneven p orbitals, which aren't counted, often outweigh it."]}, "run_times": {"this_property": ["r²SCAN+U single point with electric field gradients (68 atoms, 50 k-points, spin-polarised): 3.3 min on 16 vCPUs (AMD EPYC).", "r²SCAN+U single point (68 atoms, 50 k-points, spin-polarised): 5.5 min on 16 vCPUs (AMD EPYC).", "Together these used 2.4 vCPU-hours."]}}